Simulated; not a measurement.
{"formula": "Y3AgS", "space_group": "Pnma", "property": "orbital make-up of the electronic states", "method": {"name": "r²SCAN+rVV10, with Löwdin's projections of the states", "program": "our DFT code", "known_error": "In our tests on 61 crystals, our DFT code and VASP agreed within 0.05 eV on a centre and 1 point on a share nine times in ten, but another choice of orbitals often changes a share by 10 to 60% of itself, and typically moves a centre by 0.1 eV, or by 0.3 for an early metal's d and 0.7 for a metal's p."}, "notes": ["Our DFT code projects the states on free atoms' orbitals, made orthogonal by Löwdin's method, and our own script averages over energy, so counts and shares are approximate.", "A shell's centre is the mean energy of the middle 80% of its filled states, over all its element's atoms, and its marks are the means around their 10% and 90% points. Its count includes its share of the bonds, so a formally empty shell has one too.", "Energies are from the Fermi level, and states are counted down to −12 eV, or −17 for Y 4d and S 3p. A shell may have gaps between its marks, so its centre is a mean and needn't be a level. Weight in a distant band can pull a mark far out, and the centre too.", "Densities of states are of both spins, and are converged to about 5%, except beside narrow peaks and in dips. Those at the Fermi level are averaged over about 0.1 eV, so beside a steep edge they take in its tail.", "The rest of the states lies in shells that aren't named, such as most elements' outer s, or in no orbital, as between the atoms. Most metals' empty p shells aren't projected on, so their neighbours' counts and shares take in part of that weight.", "The d shell of Y is wide enough to take in part of the neighbours' states, so its weight in the filled states and at the Fermi level can be too high."], "structure": {"cell": {"a": 8.97, "b": 3.83, "c": 14.699}, "sites": [["Y", "4c", 0.0122, 0.25, 0.1086], ["Y", "4c", 0.1619, 0.25, 0.5439], ["Y", "4c", 0.3176, 0.25, 0.7901], ["Ag", "4c", 0.4074, 0.25, 0.192], ["S", "4c", 0.1779, 0.25, 0.9537]], "relaxed_in": "r²SCAN+rVV10", "starting_structure": "a calculated one from the Alexandria database"}, "values": {"filled_shells": {"Y 4d": {"electrons_per_atom": 2.1, "centre_eV": -1.96, "lower_mark_eV": -6.4, "upper_mark_eV": -0.3}, "Ag 4d": {"electrons_per_atom": 9.7, "centre_eV": -5.23, "lower_mark_eV": -5.5, "upper_mark_eV": -5.0}, "S 3p": {"electrons_per_atom": 4.6, "centre_eV": -5.18, "lower_mark_eV": -5.9, "upper_mark_eV": -4.0}}, "states_at_the_fermi_level_per_eV_per_atom": 0.56, "mean_states_per_eV_per_atom_in_ranges_from_the_fermi_level": {"−1.5 to 0 eV": 0.73, "−0.3 to 0 eV": 0.44, "0 to 0.3 eV": 0.68, "0 to 1.5 eV": 0.76}, "shares_at_the_fermi_level_percent": {"Y 4d": 83, "Ag 4d": 2, "S 3p": 2, "the rest": 13}, "states_at_the_fermi_level_per_eV_per_atom_of_its_element": {"Y 4d": 0.77, "Ag 4d": 0.048, "S 3p": 0.047}}, "ground_state": {"method": "r²SCAN+rVV10", "program": "our DFT code", "energy_above_hull_meV_per_atom": 34, "magnetic_order": "none"}, "notes_on_the_results": {"notes": ["Within 1.5 eV of the Fermi level the density of states, per eV and atom and averaged over about 0.1 eV, is highest (1.11) at −0.45 eV. It stays above half of that from −1.28 to −0.23 eV. Within 1.5 eV of the Fermi level it is lowest (0.31) at the lower end of that range."]}, "run_times": {"this_property": ["Our DFT code, r²SCAN+rVV10 single point with density of states (20 atoms, 108 k-points, 680-point k-mesh for the density of states): 77 s on 16 vCPUs (AMD EPYC)."]}}